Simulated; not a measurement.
{"formula": "CoAu5Zn6", "space_group": "C2/m", "property": "Mössbauer parameters", "of": {"nucleus": "197Au"}, "method": {"name": "r²SCAN", "program": "dft", "known_error": "Those of linear gold(I) were 11 to 38% too small, and those of square-planar gold(III) up to 1.9 mm/s off, most of all where the measured one is near zero. These runs use the DFT code's usual PAW data, as the ground state did."}, "notes": ["The hyperfine field rests on the calculated magnetic order, leaves out its orbital and dipolar parts, which can be as large, and isn't given as a value. It has hardly been tested at this nucleus, and may be several times off.", "Spin–orbit coupling is left out, which can move the gradients at and beside Au. In our tests it moved some heavy elements' by next to nothing, and Bi's in Bi₂Se₃ by over half.", "The gradients are those of the magnetic state, whose order, uneven filling of the orbitals or slight distortion can give a site a gradient or an asymmetry that the structure's symmetry forbids.", "The remaining notes are on the crystal's structure and ground state.", "The crystal's structure is within 0.1 Å of space group Immm.", "r²SCAN puts the magnetic metals Cr, Fe and Co too low in energy beside many of their compounds, so one that has been made can seem unstable, most of all where that element is among its competing phases.", "r²SCAN can give a metal moments that are too large, or that the real one lacks, and can choose the wrong order."], "caution": "Some of these results are doubtful; see the notes after them.", "values": {"sites": {"Au1": {"isomer_shift_mm_per_s": null, "quadrupole_splitting_mm_per_s": -0.97, "Vzz_1e21_V_per_m2": -9.04, "asymmetry": 0.3, "Vzz_axis": "along b", "contact_hyperfine_field_T": null}, "Au2": {"isomer_shift_mm_per_s": null, "quadrupole_splitting_mm_per_s": 0.87, "Vzz_1e21_V_per_m2": 8.14, "asymmetry": 0.13, "Vzz_axis": "along b", "contact_hyperfine_field_T": null}, "Au3": {"isomer_shift_mm_per_s": null, "quadrupole_splitting_mm_per_s": 0.62, "Vzz_1e21_V_per_m2": 5.43, "asymmetry": 0.65, "Vzz_axis": "along b", "contact_hyperfine_field_T": null}}}, "structure": {"cell": {"a": 13.725, "b": 6.45, "c": 4.306, "beta": 108.08}, "sites": [["Co", "2a", 0, 0, 0], ["Au", "2b", 0, 0.5, 0], ["Au", "4i", 0.1648, 0, 0.6653], ["Au", "4i", 0.3256, 0, 0.3254], ["Zn", "4h", 0, 0.2416, 0.5], ["Zn", "8j", 0.1588, 0.2461, 0.1592]], "relaxed_in": "r²SCAN", "starting_structure": "a calculated one from the Alexandria database"}, "ground_state": {"method": "r²SCAN", "program": "dft", "energy_above_hull_meV_per_atom": 31, "magnetic_order": "antiferromagnetic"}, "notes_on_the_results": {"notes": ["The parameters are for atoms at rest. Velocities are for the γ ray of 77.3 keV. The splitting has the sign of eQVzz, for the ground level's tabulated quadrupole moment Q of +547 mb (Stone, IAEA, INDC(NDS)-0833, 2021). A site's number counts its element's sites in the structure's order.", "At Au1 the isomer shift comes out as +2.31 mm/s.", "At Au1, a coarser mesh of k-points changes the quadrupole splitting by 0.06 mm/s.", "At Au1 the calculation gives a contact hyperfine field of size 18.5 T.", "At Au2 the isomer shift comes out as +2.19 mm/s.", "At Au2 the calculation gives a contact hyperfine field of size 6.2 T.", "At Au3 the isomer shift comes out as +1.78 mm/s.", "At Au3, a coarser mesh of k-points changes the quadrupole splitting by 0.05 mm/s.", "At Au3 the calculation gives a contact hyperfine field of size 10.0 T.", "By Löwdin's projections in the DFT code, Au1's d orbitals hold 9.77 electrons, and dxy + dx²−y² − (dxz + dyz)/2 − dz² is +0.02, with z along the axis of Vzz; Au2's d orbitals hold 9.77 electrons, and dxy + dx²−y² − (dxz + dyz)/2 − dz² is −0.02, with z along the axis of Vzz; Au3's d orbitals hold 9.79 electrons, and dxy + dx²−y² − (dxz + dyz)/2 − dz² is 0.00, with z along the axis of Vzz. These counts move charge from anions to cations, so they compare only between sites with like neighbours, and to about 0.03 electron. A positive imbalance makes Vzz more positive, but uneven p orbitals, which aren't counted, often outweigh it.", "The isomer shift is against a source in Pt, from the density at the nucleus by a straight line that is fitted to the measured shifts of 12 sites. It misses those by nearly a fifth of their range, so the shift isn't given as a value."]}, "run_times": {"this_property": ["r²SCAN single point with electric field gradients (24 atoms, 540 k-points, spin-polarised): 5.1 min on 16 vCPUs (Intel Xeon).", "r²SCAN single point with electric field gradients on a coarser k-mesh as a check (24 atoms, 240 k-points, spin-polarised): 4.4 min on 16 vCPUs (Intel Xeon).", "r²SCAN single point (24 atoms, 240 k-points, spin-polarised): 1.7 min on 16 vCPUs (AMD EPYC).", "Together these used 3.0 vCPU-hours."]}}